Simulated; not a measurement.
{"step": "CH3CH(CH3)NCCH3* → CH3CH(CH3)NCCH2* + H*", "face": "NiSi(111)", "about": "Part of a network of reactions for the thermal atomic layer deposition of NiSi on itself. The slab was cut from the crystal at rev-vdW-DF2's lattice (a = 5.156, b = 3.364, c = 5.600 Å), and is 8.2 Å thick, with its lowest 57% of atoms held and Ni and Si outermost. In rev-vdW-DF2 it had the lowest surface energy, by only 1 to 3%, of 39 endings of 9 low-index faces that aren't polar, each in its smallest cell, at chemical potentials midway between those of the film's equilibria with its two neighbouring solids. In rev-vdW-DF2's tests of this slab with Cl, CO and an adatom, a finer k-mesh than the energies' moved an energy of adsorption by up to 0.01 eV (0.8%), a wider cell (where the site was the same) by 0.009 eV (0.7%), and more held layers by 0.03 eV (2.3%), where the percentages are of those energies' mean size.", "method": "Plane-wave PAW DFT in our DFT code. rev-vdW-DF2 made the structures and vibrations, from starts that learned potentials proposed, and r²SCAN+rVV10, optB88-vdW and RPBE are single points on those structures. optB88-vdW is close kin to rev-vdW-DF2, so their agreement shows little, and RPBE has no dispersion, so it binds large fragments too weakly. A star marks what is adsorbed. Each fragment is alone in its cell on a clean face, where a film that grows is crowded and rough. Energies are electronic, with no zero-point energy unless they say so. The slab is Ni42Si48, with its lowest 51 atoms held, in a cell of 1.16 nm² by 25 Å, with a dipole correction. Its k-mesh is 2×2 shifted for structures and 3×3 shifted for energies, which are extrapolated from a Gaussian smearing of 0.2 eV. Each energy had a search for lower electronic states. rev-vdW-DF2's also tested for a magnet, and the other methods have spin only where it found one. Wavenumbers are with the slab held still, so by the reduced mass the stretch of a bond to one of its atoms is too low, by up to about half where that atom is much the lighter. Reactants and products are each at their lowest found, and apart, from runs that aren't among those timed here. Atoms count as bonded within 1.22 times the sum of their covalent radii plus 0.1 Å, and hollows of different stacking aren't told apart.", "search": "The learned potential PET-MAD began 18 scans and 40 guesses with the bonds half made, and refined the lowest, which it also tried at 24 other places. Another learned potential climbed from 32 copies of the lowest tops. DFT tried 4 of the lowest paths, and a lower one may exist. Moves between sites and conformers are taken to be faster than the step. One calculator jumped between all these structures, which is the likely cause of any warning on its trajectory's energy.", "known_errors": ["Against 15 barriers of small molecules on Ru, Rh, Ir and NiAl, derived from measurements (three are those of functionals that match molecular beams, one of them RPBE), the mean absolute error was 0.41 eV (46% of the mean size) in rev-vdW-DF2, 0.50 (55%) in r²SCAN+rVV10, 0.35 (39%) in optB88-vdW and 0.16 (18%) in RPBE. On average rev-vdW-DF2 put the 7 from the gas 0.56 eV (77%) too low, the 5 splittings on the surface 0.29 eV (31%) too low and the 3 recombinations 0.28 eV (22%) too high. In rev-vdW-DF2, 29 differences between them of over 0.2 eV (0.87 on average) were 58% off, and 86% had the right sign. So rev-vdW-DF2 missed our pass mark (0.2 eV and 25%, with differences under 50% off and 85% right in sign). RPBE met it. Trends between faces are barely tested. No measured case had a halogen, a precursor or a large ligand, or was on Mo or a silicide.", "A random 162 steps were searched again on PET-MAD alone, about three times as hard and from another seed. In rev-vdW-DF2 its top was over 0.1 eV lower (about 14% of a typical barrier) in 24, and that much higher in 11. Only 10 of the lower ones were converged saddles that lead to the products, and those were at most 0.5 eV lower.", "As a test of the program alone, VASP made r²SCAN+rVV10 single points on the same structures for 1099 steps of smaller fragments without spin. Its barriers differed from our DFT code's by a mean 0.004 eV (0.6% of their mean size), and by at most 0.03."], "outcome": "The top is a saddle that was converged on DFT's forces, with a negative curvature along its mode. DFT relaxations from its two sides gave the structures before and after it. Those could stop at 0.05 eV/Å, so either may be a shelf and no true minimum.", "top_above_the_reactants_eV": {"rev-vdW-DF2": 1.17, "r²SCAN+rVV10": 1.19, "optB88-vdW": 1.2, "RPBE": 1.31, "range": "0.14 eV, 11% of their mean size (0.03 eV without RPBE)"}, "reaction_energy_eV": {"rev-vdW-DF2": 0.02, "r²SCAN+rVV10": -0.1, "optB88-vdW": 0.04, "RPBE": 0.21, "range": "0.31 eV, of values near zero (0.14 eV without RPBE)", "signs": "differ"}, "rates": {"about": "By transition-state theory, at kT/h over the highest in free energy of the top and the two sides, with no tunnelling, diffusion or count of equivalent paths. Where two fragments meet, a constant is per site, and is to be multiplied by both coverages. The adsorbate's atoms vibrate harmonically on a rigid slab, with imaginary modes and those under 50 cm⁻¹ raised to that, which understates the entropy of what is loosely bound.", "°C": [200, 300, 400], "forward": {"rev-vdW-DF2_zero_point_change_to_the_top_eV": -0.18, "rev-vdW-DF2_prefactor_over_the_top_at_300_°C_per_s": "2.5e+12", "log10_rate_constant_per_s": {"rev-vdW-DF2": [1.8, 3.7, 5.0], "r²SCAN+rVV10": [1.6, 3.5, 4.9], "optB88-vdW": [1.4, 3.4, 4.8], "RPBE": [0.3, 2.4, 4.0], "range": [1.5, 1.3, 1.0], "range_without_RPBE": [0.4, 0.3, 0.2]}}, "backward": {"rev-vdW-DF2_zero_point_change_to_the_top_eV": -0.06, "rev-vdW-DF2_prefactor_over_the_top_at_300_°C_per_s": "1.1e+13", "log10_rate_constant_per_s": {"rev-vdW-DF2": [1.4, 3.5, 4.9], "r²SCAN+rVV10": [-0.1, 2.3, 3.9], "optB88-vdW": [1.3, 3.4, 4.8], "RPBE": [1.9, 3.9, 5.3], "range": [2.0, 1.6, 1.4], "range_without_RPBE": [1.5, 1.2, 1.0]}}}, "in_rev-vdW-DF2": {"apart": {"CH3CH(CH3)NCCH3*": "C to 1 Si; N to 1 Si", "CH3CH(CH3)NCCH2*": "C to 1 Si (×2); N to 1 Si", "H*": "H to 1 Si"}, "along_the_path": {"before": {"eV_against_the_top_on_the_structures_mesh": -1.17, "parting_C1–H2_Å": 1.1, "bonded": "C to 1 Si; N to 1 Si"}, "top": {"eV_against_the_top_on_the_structures_mesh": 0.0, "parting_C1–H2_Å": 1.54, "bonded": "H to 1 Si; C to 1 Si; N to 1 Si"}, "after": {"eV_against_the_top_on_the_structures_mesh": -0.62, "parting_C1–H2_Å": 3.02, "bonded": "H to 1 Si; C to 1 Si; N to 1 Si"}}, "at_the_top": {"bonds_to_the_slab_Å": {"H2–Si(s)": [1.71], "C5–Si(s)": [1.93], "N6–Si(s)": [1.81]}, "own_bonds_Å": {"C1–C5": 1.4, "C5–N6": 1.36, "N6–C7": 1.49, "C7–C9": 1.53, "C7–C13": 1.53}, "bader_charge_e": -1.36, "bader_charges_e": {"C1": -0.08, "C5": -0.14, "N6": -1.4, "C7": 0.33, "C9": 0.02, "C13": 0.01}, "work_function_eV": {"clean": 4.92, "with_it": 4.06}, "largest_move_of_a_slab_atom_Å": 0.51, "wavenumbers_cm-1": "1057i 43 89 113 163 189 223 238 258 311 334 398 432 489 515 592 660 849 894 905 918 928 953 1013 1104 1108 1126 1159 1202 1304 1335 1349 1357 1368 1424 1427 1440 1446 1456 2930 2932 2946 2998 3005 3009 3012 3015 3098", "structure_Å": "C1 0.00 0.00 2.29; H2 0.56 -1.04 1.31; H3 0.52 -0.30 3.21; H4 -1.06 -0.25 2.24; C5 0.48 1.04 1.48; N6 1.75 1.51 1.59; C7 2.43 1.56 2.91; H8 1.62 1.51 3.66; C9 3.15 2.90 3.08; H10 3.97 3.00 2.35; H11 2.46 3.74 2.93; H12 3.58 2.96 4.08; C13 3.37 0.38 3.13; H14 4.25 0.44 2.47; H15 3.74 0.37 4.17; H16 2.88 -0.58 2.93; Si(s) 1.14 -1.46 -0.25; Si(s) -0.47 1.19 -0.20; Si(s) 2.60 1.62 -0.01"}}, "run_times": ["a search for a fragment's poses with the learned potential PET-MAD (106 atoms): 815 s on 16 vCPUs (Intel Xeon).", "a search for a step's saddles with the learned potential PET-MAD (106 atoms): 1,353 s on 16 vCPUs (AMD EPYC).", "rev-vdW-DF2 search for a saddle and its ends in our DFT code, with the learned potential PET-MAD choosing the steps, 2 runs (106 atoms): 737 to 1,690 s each on 16 vCPUs (AMD EPYC, Intel Xeon).", "rev-vdW-DF2 relaxation of a slab in our DFT code (90 atoms): 40 s on 16 vCPUs (AMD EPYC).", "rev-vdW-DF2 single point on a slab in our DFT code, with a search for lower electronic states, 3 runs (90 to 106 atoms): 27 to 405 s each on 16 vCPUs (AMD EPYC).", "r²SCAN+rVV10 single point on a slab in our DFT code, with a search for lower electronic states, 2 runs (90 to 106 atoms): 126 to 239 s each on 16 vCPUs (AMD EPYC, Intel Xeon).", "optB88-vdW single point on a slab in our DFT code, with a search for lower electronic states, 2 runs (90 to 106 atoms): 44 to 78 s each on 16 vCPUs (AMD EPYC).", "RPBE single point on a slab in our DFT code, with a search for lower electronic states, 2 runs (90 to 106 atoms): 29 to 51 s each on 16 vCPUs (AMD EPYC).", "searches for saddles and their ends with a learned potential, and not DFT (106 atoms): 21 s on one shared H100.", "rev-vdW-DF2 force constants of an adsorbate by finite differences in our DFT code, 3 runs (106 atoms): 549 to 1,028 s each on 16 vCPUs (AMD EPYC, Intel Xeon)."]}